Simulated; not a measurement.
{"formula": "Mg4Ag2In5", "space_group": "P2/m", "property": "surface energy and work function", "of": {"face": "(0 0 1)", "terminations": ["In, with MgIn at 1.31 Å beneath it as cut", "MgIn, with In at 1.84 Å beneath it as cut"]}, "method": {"name": "r²SCAN on a slab", "program": "dft", "known_error": "In our r²SCAN tests, work functions were 0.2 eV too low on average and up to 0.7 (37 faces of 16 crystals), and five elements' mean surface energies within 21% of measurement; compounds' are untested."}, "notes": ["The surface stress is rough: in our test on one face of a metal, it went from 0.8 to 1.9 N/m with the mesh and the thickness.", "The cut breaks 23.9 Mg–In (3.06 to 3.12 Å) and 12.0 In–In (3.09 to 3.43 Å) bonds per nm², for the two new faces together.", "The slab's two sides differ, so its energy and stress are their means, and any pair of numbers is in the order of the terminations.", "The slab is bare and stoichiometric. A learned potential (PET-OMat) chose its cut and starting positions, from which r²SCAN relaxed it, with its middle held. A reconstruction may have been missed, and no other thickness was tried."], "structure": {"cell": {"a": 7.763, "b": 3.23, "c": 9.59, "beta": 92.75}, "sites": [["Mg", "2m", 0.2714, 0, 0.577], ["Mg", "2m", 0.2986, 0, 0.1348], ["Ag", "2n", 0.4179, 0.5, 0.3655], ["In", "1b", 0, 0.5, 0], ["In", "2n", 0.043, 0.5, 0.329], ["In", "2n", 0.352, 0.5, 0.8615]], "relaxed_in": "r²SCAN", "starting_structure": "a calculated one from the Alexandria database", "slab": {"atoms": 22, "thickness_A": 19.2, "surface_cell": {"a": 3.23, "b": 7.76, "gamma": 90.0}}}, "values": {"mean_surface_energy_J_per_m2": 0.66, "work_function_eV": [4.1, 3.97], "mean_tensile_surface_stress_averaged_over_directions_N_per_m": 1.5, "outer_atoms_move_out_from_slab_middle_A": [{"In": -0.15}, {"In": 0.07, "Mg": -0.09}]}, "ground_state": {"method": "r²SCAN", "program": "dft", "energy_above_hull_meV_per_atom": 0, "magnetic_order": "none"}, "notes_on_the_results": {"notes": ["Another cut of this face gives 0.65 J/m².", "Another cut of this face gives 0.65 J/m², as the mean of its two sides."]}, "run_times": {"this_property": ["The learned potential PET-OMat, first guess at the structure, which DFT may not use (11 atoms): 10 s on 4 vCPUs (Intel Xeon).", "The learned potential PET-OMat, screening and relaxations of candidate slabs, 3 runs (at most 112 atoms): from 43 s (1 face) to 6.0 min (15 faces) on 16 vCPUs, summing to 8.1 min.", "r²SCAN relaxation in a fixed cell, 8 runs (cell with vacuum): from 24 s (22 atoms, 60 k-points, 4 steps) to 1.8 min (44 atoms, 24 k-points, 4 steps) on 16 vCPUs (AMD EPYC), summing to 6.9 min.", "r²SCAN single point, 13 runs: from 18 s (11 atoms, 833 k-points) to 98 s (22 atoms, 119 k-points, cell with vacuum) on 16 vCPUs, summing to 9.4 min.", "Together these used 6.5 vCPU-hours.", "These runs were for 8 cuts of its faces together."]}}